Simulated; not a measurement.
{"formula": "RbBa2AcF8", "space_group": "I-4m2", "property": "band gap", "method": {"name": "HSE06, without phonons or spin–orbit coupling, but for the values that name the coupling", "program": "dft"}, "notes": ["HSE06's band edges were sought on its k-mesh, at points where the ground state's bands lie at or near their edges, and where its own levels pointed to a narrower gap. So a place that symmetry doesn't fix is usually taken from those bands, and is only rough.", "The change that spin–orbit coupling makes to the gap is from HSE06 made self-consistent with it.", "Coordinates of k are in the reciprocal axes of the conventional cell."], "structure": {"cell": {"a": 6.155, "c": 12.437}, "sites": [["Rb", "2a", 0, 0, 0], ["Ba", "2b", 0, 0, 0.5], ["Ba", "2c", 0, 0.5, 0.25], ["Ac", "2d", 0, 0.5, 0.75], ["F", "16j", 0.2299, 0.2511, 0.6347]], "relaxed_in": "r²SCAN", "starting_structure": "a calculated one from the Alexandria database"}, "values": {"band_gap_eV": 8.61, "gap_type": "indirect", "valence_top_at": "near k = (0.4, 0, 0.05)", "conduction_bottom_at": "Γ", "least_direct_gap_eV": 8.69, "least_direct_gap_at": "Γ", "band_gap_with_spin_orbit_eV": 8.48, "least_direct_gap_with_spin_orbit_eV": 8.53}, "ground_state": {"method": "r²SCAN", "program": "dft", "energy_above_hull_meV_per_atom": 11, "band_gap_eV": 7.24, "band_gap_with_spin_orbit_eV": 7.19, "magnetic_order": "none"}, "notes_on_the_results": {"on_the_method": {"known_error": "In our tests on 19 halides to which it gave over 6 eV, HSE06 was 2 eV narrower than the measured gap on average."}}, "run_times": {"this_property": ["HSE06 single point with band energies, 2 runs (12 atoms): 11 s (16 k-points, bands at 1 k-point) and 24 s (3×3×3 k-mesh, bands at 6 k-points) on 16 vCPUs (AMD EPYC).", "HSE06+SOC single point with band energies (12 atoms, 16 k-points, bands at 1 k-point): 2.8 min on 32 vCPUs (AMD EPYC).", "Together these used 1.7 vCPU-hours."]}}